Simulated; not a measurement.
{"formula": "Ta5VMo4", "space_group": "P4/mmm", "property": "orbital make-up of the electronic states", "method": {"name": "r²SCAN, with Löwdin's projections of the states", "program": "our DFT code", "known_error": "In our tests on 61 crystals, our DFT code and VASP agreed within 0.05 eV on a centre and 1 point on a share nine times in ten, but another choice of orbitals often changes a share by 10 to 60% of itself, and typically moves a centre by 0.1 eV, or by 0.3 for an early metal's d and 0.7 for a metal's p."}, "notes": ["Our DFT code projects the states on free atoms' orbitals, made orthogonal by Löwdin's method, and our own script averages over energy, so counts and shares are approximate.", "A shell's centre is the mean energy of the middle 80% of its filled states, over all its element's atoms, and its marks are the means around their 10% and 90% points. Its count includes its share of the bonds, so a formally empty shell has one too.", "Energies are from the Fermi level, and states are counted down to −17 eV. A shell may have gaps between its marks, so its centre is a mean and needn't be a level. Weight in a distant band can pull a mark far out, and the centre too.", "Densities of states are of both spins, and are converged to about 5%, except beside narrow peaks and in dips. Those at the Fermi level are averaged over about 0.1 eV, so beside a steep edge they take in its tail.", "The rest of the states lies in shells that aren't named, such as most elements' outer s, or in no orbital, as between the atoms. Most metals' empty p shells aren't projected on, so their neighbours' counts and shares take in part of that weight.", "These states are calculated without spin–orbit coupling, which would split Ta 5d.", "The remaining notes are on the crystal's structure and ground state.", "r²SCAN can give a metal moments that are too large, or that the real one lacks, and can choose the wrong order."], "values": {"filled_shells": {"Ta 5d": {"electrons_per_atom": 3.9, "centre_eV": -2.06, "lower_mark_eV": -3.9, "upper_mark_eV": -0.5}, "V 3d": {"electrons_per_atom": 3.8, "centre_eV": -1.56, "lower_mark_eV": -3.3, "upper_mark_eV": -0.4}, "Mo 4d": {"electrons_per_atom": 5.3, "centre_eV": -2.01, "lower_mark_eV": -3.9, "upper_mark_eV": -0.5}}, "states_at_the_fermi_level_per_eV_per_atom": 0.75, "mean_states_per_eV_per_atom_in_ranges_from_the_fermi_level": {"−1.5 to 0 eV": 1.28, "−0.3 to 0 eV": 0.89, "0 to 0.3 eV": 0.7, "0 to 1.5 eV": 0.48}, "shares_at_the_fermi_level_percent": {"Ta 5d": 35, "Mo 4d": 34, "V 3d": 15, "the rest": 16}, "states_at_the_fermi_level_per_eV_per_atom_of_its_element": {"Ta 5d": 0.52, "V 3d": 1.16, "Mo 4d": 0.64}}, "structure": {"cell": {"a": 3.219, "c": 16.007}, "sites": [["Ta", "1a", 0, 0, 0], ["Ta", "2g", 0, 0, 0.2006], ["Ta", "2g", 0, 0, 0.3994], ["V", "1d", 0.5, 0.5, 0.5], ["Mo", "2h", 0.5, 0.5, 0.1004], ["Mo", "2h", 0.5, 0.5, 0.3024]], "relaxed_in": "r²SCAN", "starting_structure": "a calculated one from the Alexandria database"}, "ground_state": {"method": "r²SCAN", "program": "our DFT code", "energy_above_hull_meV_per_atom": 29, "magnetic_order": "antiferromagnetic"}, "notes_on_the_results": {"notes": ["Within 1.5 eV of the Fermi level the density of states, per eV and atom and averaged over about 0.1 eV, is highest (1.67) at −0.70 eV. It stays above half of that from −2.33 to −0.08 eV, which reaches beyond those 1.5 eV. Within 1.5 eV of the Fermi level it is lowest (0.25) at +1.30 eV."]}, "run_times": {"this_property": ["Our DFT code, r²SCAN single point with density of states (20 atoms, 192 k-points, 900-point k-mesh for the density of states, spin-polarised): 69 s on 16 vCPUs (AMD EPYC)."]}}